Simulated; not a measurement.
{"fragment": "SiH2N(C(CH3)(NCH3))(CH3)", "formula": "SiC4H11N2", "face": "Rh(111)", "about": "Part of a network of reactions for the thermal atomic layer deposition of Rh on itself. The slab was cut from the crystal at rev-vdW-DF2's lattice (a = 3.811 Å), and is 6.6 Å thick, with its lowest 50% of atoms held. In rev-vdW-DF2's tests of this slab with Cl, CO and an adatom, a finer k-mesh than the energies' moved an energy of adsorption by up to 0.01 eV (0.6%), a wider cell (where the site was the same) by 0.04 eV (2.1%), and more held layers by 0.06 eV (3.0%), where the percentages are of those energies' mean size. The clean slab has no moment in rev-vdW-DF2, but r²SCAN+rVV10 has a magnetic state that is 3 meV an atom lower, which isn't used.", "method": "Plane-wave PAW DFT. rev-vdW-DF2 made the structures and vibrations, from starts that learned potentials proposed, and r²SCAN+rVV10, optB88-vdW and RPBE are single points on those structures. optB88-vdW is close kin to rev-vdW-DF2, so their agreement shows little, and RPBE has no dispersion, so it binds large fragments too weakly. A star marks what is adsorbed. Each fragment is alone in its cell on a clean face, where a film that grows is crowded and rough. Energies are electronic, with no zero-point energy unless they say so. The slab is Rh64, with its lowest 32 atoms held, in a cell of 1.01 nm² by 25 Å, with a dipole correction. Its k-mesh is 2×2 shifted for structures and 3×3 shifted for energies, which are extrapolated from a Gaussian smearing of 0.2 eV. Each energy had a search for lower electronic states. rev-vdW-DF2's also tested for a magnet, and the other methods have spin only where it found one. Free molecules and solids were relaxed in rev-vdW-DF2 too, in cells and meshes of their own, and each method has one cutoff for them and the slab. Atoms count as bonded within 1.22 times the sum of their covalent radii plus 0.1 Å, and hollows of different stacking aren't told apart. Wavenumbers are with the slab held still, so by the reduced mass the stretch of a bond to one of its atoms is too low, by up to about half where that atom is much the lighter.", "search": "The learned potential PET-MAD relaxed 112 starts, which were made by docking it at random sites. It then tried 96 changes to the lowest. Another learned potential relaxed 144 more starts. DFT relaxed 5 of the proposed structures.", "known_errors": ["Against 9 binding energies of H, O and small molecules on Ru, Rh and Ir, derived from measurements, the mean absolute error was 0.33 eV (29% of the mean size) in rev-vdW-DF2, 0.49 (43%) in r²SCAN+rVV10, 0.33 (29%) in optB88-vdW and 0.29 (25%) in RPBE. In rev-vdW-DF2, all of them were too strong. RPBE's error is mostly that of NH₃ and two alkanes, which it binds too weakly or not at all. In rev-vdW-DF2, 7 differences between them of over 0.2 eV (0.61 on average) were 25% off, and 100% had the right sign. So rev-vdW-DF2 missed our pass mark (0.2 eV and 25%, with differences under 50% off and 85% right in sign). Trends between faces are barely tested. No measured case had a halogen, a precursor or a large ligand, or was on Mo or a compound.", "A random 75 early fragments were searched again, about three times as hard and from another seed. In rev-vdW-DF2 that found a state over 0.1 eV lower (3% of a mean formation energy) in 6 of them, by at most 0.8 eV. The larger ones among them had had about 50 to 65 starts on PET-MAD, where later ones have 112."], "first_starts_that_became_something_else_on_PET-MAD": {"SiHN(C(CH3)(NCH3))(CH3)* + H*": 86, "SiN(C(CH3)(NCH3))(CH3)* + 2 H*": 4, "[CH3][N]1[SiH]2[N]([CH3])[C]12[CH3]* + H*": 2, "[CH3][N]1[Si]2[N]([CH3])[C]12[CH3]* + 2 H*": 1, "others": 1}, "run_times": ["a search for a fragment's poses with the learned potential PET-MAD (82 atoms): 803 s on 16 vCPUs (AMD EPYC).", "relaxations with a learned potential, and not DFT (82 atoms): 21 s on one shared H100.", "rev-vdW-DF2 relaxation of a slab, 6 runs (64 to 82 atoms): 27 to 694 s each on 16 vCPUs (AMD EPYC, Intel Xeon).", "rev-vdW-DF2 single point on a slab, with a search for lower electronic states, 2 runs (64 atoms): 18 to 247 s each on 16 vCPUs (AMD EPYC).", "r²SCAN+rVV10 single point on a slab, with a search for lower electronic states (64 atoms): 101 s on 16 vCPUs (AMD EPYC).", "optB88-vdW single point on a slab, with a search for lower electronic states (64 atoms): 40 s on 16 vCPUs (AMD EPYC).", "RPBE single point on a slab, with a search for lower electronic states (64 atoms): 29 s on 16 vCPUs (AMD EPYC)."]}